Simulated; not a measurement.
{"material": "amorphous Sn₄₇Zn₄₀In₁₃ oxide", "family": "amorphous oxide semiconductors", "design": {"base": "Sn", "second": "In", "second_percent": 13, "third": "Zn", "third_percent": 40, "fourth": null, "fourth_percent": 0}, "nominal_atomic_percent": {"In": 5.13, "O": 60.55, "Sn": 18.54, "Zn": 15.78}, "method": "One cell of this glass, which learned potentials quenched from the melt and DFT then relaxed. One cell's values scatter about the glass's. Springs kept the hot anions from pairing. So fast a quench leaves more disorder than a real glass has, and the composition may really crystallise or unmix. VASP then calculated the cells in r²SCAN+rVV10 at one k-point, without spin. A cell counts as relaxed if no force is over 0.15 eV/Å. A learned potential proposes how the ions follow a strain or a field, and directions in which it slides are pinned. That can leave one cell's modulus a fifth too high. The moduli are Voigt's averages, an upper bound. Neighbours are counted within 1.32 times the cation's usual distance to its three nearest anions, and their means are over the cations. The mean bond length averages each kind of bond's median. The formation energy is from the elements' crystals and molecules, whose runs had their own cutoff and k-meshes, with no correction. The electrons' responses are plain r²SCAN's. The spectrum is of independent electrons on a finer mesh, with the empty bands raised by HSE06's shift. Tauc's line is fitted where α is 30,000 to 200,000 per cm, and no gap is given where it ends well below the cells' lowest transitions. The index is at 633 nm, from ε∞ in a finite field, with that spectrum's dispersion.", "check_against_measurements": {"summary": "Against measurements on dense films and bulk glasses of oxides and oxynitrides, this method's mean error, and its root-mean-square error in a change, were: density 1% low and 5% (45 cases); Young's modulus 18% low and 21% (29 cases); index 1% high and 3% (34 cases); dielectric constant κ 3% low and 37% (76 cases); Tauc gap 13% low and 23% (31 cases, and 1 with no value). Over amorphous materials of all sorts, they were 1% high and 2% for 50 bond lengths, and 1% high and 13% for 53 coordination numbers. No formation energy or thermal conductivity was compared.", "properties": {"density": {"bar": "met", "least_change_taken_as_resolved": "12%"}, "Young's modulus": {"bar": "missed, with an error in a change of 21% (23% among films), against a bar of 11% and 64% for predicting no change", "least_change_taken_as_resolved": "26%"}, "refractive index": {"bar": "missed, with an error in a change of 4.1% among films, against a bar of 3.5% and 19% for predicting no change", "least_change_taken_as_resolved": "7%"}, "dielectric constant κ": {"bar": "missed, with an error in a change of 37% (45% among films), against a bar of 15% and 90% for predicting no change", "least_change_taken_as_resolved": "57%"}, "mean bond length": {"bar": "missed, with an error in a change of 2.7% among films, against a bar of 2% and 22% for predicting no change", "least_change_taken_as_resolved": "4%"}, "mean coordination number": {"bar": "missed, with an error in a change of 13% (15% among films), against a bar of 10% and 69% for predicting no change", "least_change_taken_as_resolved": "17%"}}}, "atoms_in_the_cell": {"In": 6, "O": 60, "Sn": 18, "Zn": 15}, "density_g_per_cm3": 6.438, "youngs_modulus_gpa": 120.26, "mean_coordination": 5.231, "mean_bond_length_angstrom": 2.065, "formation_energy_ev_per_atom": -1.707, "bulk_modulus_gpa": 112.472, "shear_modulus_gpa": 45.491, "failures": [], "structure_from_the_learned_potential": {"cubic_cell_side_angstrom": 10.737, "positions_angstrom": {"In": [[5.137, 8.531, 0.851], [2.673, 9.264, 3.339], [10.454, 4.834, 9.013], [7.466, 6.486, 9.07], [9.683, 10.506, 0.41], [3.318, 5.702, 9.512]], "O": [[7.264, 8.181, 7.82], [3.648, 7.356, 10.716], [8.145, 1.167, 1.029], [9.578, 6.76, 9.547], [4.042, 7.601, 2.626], [9.182, 8.608, 4.572], [6.654, 6.009, 3.811], [5.344, 3.037, 3.181], [6.718, 0.513, 3.725], [7.188, 2.885, 5.907], [9.856, 3.666, 0.447], [8.984, 9.121, 1.808], [9.518, 5.897, 4.852], [6.794, 1.413, 9.148], [0.952, 3.035, 8.758], [9.854, 2.927, 6.535], [2.486, 1.986, 3.158], [4.644, 9.946, 7.481], [9.58, 1.396, 9.419], [7.164, 0.196, 6.693], [0.705, 10.341, 8.67], [7.444, 5.817, 6.803], [8.357, 4.257, 8.957], [5.49, 5.61, 8.956], [3.153, 0.057, 9.67], [9.453, 0.602, 3.901], [4.383, 2.594, 8.526], [5.821, 9.946, 10.15], [3.024, 5.386, 7.441], [6.546, 8.552, 2.525], [3.106, 9.766, 1.393], [0.444, 0.854, 1.373], [2.057, 3.473, 5.775], [7.936, 3.283, 3.262], [2.06, 1.13, 7.076], [4.395, 9.427, 4.409], [6.705, 6.879, 0.301], [5.021, 4.258, 5.837], [10.708, 3.477, 3.638], [10.045, 8.198, 6.905], [4.987, 1.587, 1.078], [4.327, 6.775, 5.547], [0.795, 8.592, 3.797], [1.427, 6.008, 4.945], [6.931, 3.533, 0.681], [2.589, 2.481, 0.441], [9.453, 6.195, 2.035], [8.794, 9.543, 9.499], [6.746, 8.642, 5.205], [1.889, 8.933, 6.25], [9.899, 0.266, 6.51], [0.314, 8.698, 0.099], [4.603, 1.432, 5.59], [1.333, 5.325, 10.274], [0.152, 5.537, 7.174], [1.822, 7.992, 8.668], [1.401, 0.21, 4.451], [3.342, 4.745, 3.251], [1.317, 6.637, 2.02], [4.065, 4.73, 0.694]], "Sn": [[0.158, 4.377, 5.529], [6.506, 4.143, 4.416], [3.678, 3.136, 2.007], [8.044, 9.818, 3.377], [8.257, 2.617, 10.237], [6.729, 1.971, 2.18], [0.122, 1.404, 7.858], [0.04, 6.793, 3.519], [7.114, 10.088, 8.551], [5.5, 10.425, 5.684], [10.488, 8.535, 8.866], [0.45, 1.542, 3.236], [8.299, 7.481, 6.059], [0.139, 9.621, 5.449], [5.42, 7.605, 4.051], [2.625, 9.984, 7.847], [4.868, 1.114, 9.849], [3.238, 5.064, 5.208]], "Zn": [[8.524, 1.402, 5.556], [2.754, 1.599, 5.163], [5.46, 2.547, 6.922], [2.219, 8.604, 10.721], [8.217, 4.003, 7.07], [1.62, 6.933, 6.955], [0.101, 6.678, 0.53], [2.656, 3.1, 7.773], [9.294, 4.217, 2.262], [3.13, 6.116, 1.815], [5.254, 5.896, 7.075], [2.272, 0.601, 0.677], [5.892, 5.068, 0.243], [7.994, 7.389, 1.623], [0.966, 3.287, 0.098]]}}, "structure_relaxed_by_dft": {"cubic_cell_side_angstrom": 10.713, "positions_angstrom": {"In": [[5.139, 8.51, 0.862], [2.647, 9.235, 3.335], [10.427, 4.813, 9.007], [7.447, 6.466, 9.065], [9.682, 10.485, 0.387], [3.302, 5.712, 9.49]], "O": [[7.263, 8.153, 7.82], [3.656, 7.361, 10.677], [8.119, 1.142, 1.034], [9.557, 6.74, 9.524], [4.033, 7.576, 2.618], [9.116, 8.654, 4.59], [6.624, 5.996, 3.785], [5.334, 3.043, 3.182], [6.696, 0.507, 3.729], [7.168, 2.872, 5.905], [9.835, 3.644, 0.441], [8.998, 9.093, 1.785], [9.483, 5.902, 4.841], [6.776, 1.419, 9.129], [0.946, 3.025, 8.744], [9.832, 2.918, 6.518], [2.481, 1.978, 3.136], [4.646, 9.92, 7.463], [9.557, 1.381, 9.392], [7.16, 0.189, 6.681], [0.7, 10.303, 8.62], [7.415, 5.794, 6.773], [8.327, 4.25, 8.948], [5.473, 5.595, 8.945], [3.14, 0.024, 9.657], [9.416, 0.654, 3.854], [4.364, 2.579, 8.519], [5.81, 9.923, 10.134], [3.012, 5.333, 7.434], [6.546, 8.55, 2.539], [3.125, 9.758, 1.409], [0.441, 0.887, 1.353], [2.034, 3.454, 5.751], [7.929, 3.272, 3.276], [2.065, 1.124, 7.062], [4.369, 9.412, 4.397], [6.689, 6.871, 0.311], [4.998, 4.231, 5.824], [10.688, 3.497, 3.624], [10.027, 8.165, 6.884], [4.987, 1.577, 1.089], [4.3, 6.746, 5.536], [0.754, 8.578, 3.776], [1.421, 6.0, 4.934], [6.93, 3.526, 0.701], [2.615, 2.472, 0.418], [9.437, 6.174, 2.023], [8.779, 9.519, 9.468], [6.677, 8.582, 5.254], [1.899, 8.909, 6.211], [9.878, 0.276, 6.478], [0.329, 8.689, 0.091], [4.597, 1.425, 5.575], [1.334, 5.307, 10.263], [0.147, 5.518, 7.166], [1.837, 7.961, 8.636], [1.379, 0.214, 4.437], [3.303, 4.724, 3.236], [1.33, 6.645, 2.014], [4.057, 4.717, 0.686]], "Sn": [[0.147, 4.372, 5.52], [6.497, 4.141, 4.423], [3.679, 3.129, 1.998], [8.055, 9.832, 3.325], [8.234, 2.602, 10.212], [6.72, 1.97, 2.191], [0.129, 1.401, 7.833], [0.048, 6.762, 3.5], [7.093, 10.063, 8.535], [5.502, 10.396, 5.661], [10.468, 8.501, 8.842], [0.45, 1.56, 3.223], [8.262, 7.472, 6.047], [0.135, 9.591, 5.445], [5.395, 7.59, 4.05], [2.63, 9.954, 7.819], [4.847, 1.107, 9.837], [3.224, 5.034, 5.189]], "Zn": [[8.5, 1.408, 5.534], [2.752, 1.584, 5.148], [5.447, 2.528, 6.923], [2.24, 8.63, 10.684], [8.198, 3.991, 7.063], [1.609, 6.919, 6.919], [0.106, 6.677, 0.525], [2.649, 3.123, 7.756], [9.259, 4.207, 2.24], [3.127, 6.098, 1.794], [5.24, 5.866, 7.062], [2.277, 0.605, 0.703], [5.885, 5.053, 0.247], [7.976, 7.369, 1.636], [0.974, 3.259, 0.108]]}}, "run_times": ["melt and quench on the learned potential PET-MAD-S 1.6 (with VASP's single points, to correct its pressure), 6 runs (99 to 104 atoms): 3,425 to 9,293 s each on 16 vCPUs (AMD EPYC, Intel Xeon).", "r²SCAN+rVV10 relaxation in VASP, 6 runs (99 to 104 atoms): 1,152 to 2,305 s each on 16 vCPUs (AMD EPYC, Intel Xeon).", "r²SCAN response to a field in VASP, 4 runs (99 to 104 atoms): 1,410 to 4,314 s each on 16 vCPUs (AMD EPYC, Intel Xeon).", "r²SCAN+rVV10 force constants in VASP, 4 runs (99 to 104 atoms): 2,377 to 4,891 s each on 16 vCPUs (AMD EPYC).", "r²SCAN+rVV10 elastic constants in VASP, 6 runs (99 to 104 atoms): 2,711 to 5,080 s each on 16 vCPUs (AMD EPYC, Intel Xeon).", "HSE06 levels in VASP, 4 runs (99 to 104 atoms): 319 to 496 s each on 16 vCPUs (AMD EPYC).", "r²SCAN optical spectrum in VASP, 4 runs (99 to 104 atoms): 2,055 to 3,660 s each on 16 vCPUs (AMD EPYC, Intel Xeon)."]}